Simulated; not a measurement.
{"series": "elimination from an adsorbed fragment, as the face changes (reaction: SiH₃* → SiH* + H₂(g); crystal: Ge; cover of the other sites: H)", "what_changes": "the face", "about": "These values are gathered from the members' own records, and the series may have further members that aren't given here. A pair of members is compared in the methods that have both. The methods disagree on it if two put it in opposite orders, each by more than any stated margin, and it's otherwise too close to tell if one is within that margin. Signs are counted likewise. A percentage is null where the mean size is within the margin. Agreement between methods doesn't show that they're right.", "quantities": [{"quantity": "the largest rise on the whole way from the reactants to the products, any desorption included, in eV", "methods_and_checks": ["Plane-wave PAW DFT on slabs in the DFT code, with no zero-point terms. A learned potential proposed the structures, r²SCAN+rVV10 converged them, and any other method is a single point on those. This sort of step hasn't been checked against measurements. Where 17 of our saddles' energies from the gas were set against experiments, mostly for small molecules on silicon and metals, r²SCAN+rVV10 was off by 0.38 eV on average (70% of their mean size), and too low in 16. On the same structures the error was 0.30 eV (55%) in rev-vdW-DF2, 0.28 eV (51%) in RPBE. RPBE has no dispersion term, so can put a state that dispersion binds, as it does a large adsorbed molecule, far too high. The methods' agreement is therefore also counted without it. A value “on a cluster” is a hybrid's on the slab, corrected to the named method on a cluster that is cut from it, and so isn't independent of that hybrid's."], "members": [{"member": "(001)-2×1, at the two atoms of one dimer (Ge–SiH₃ and Ge–H)", "r²SCAN+rVV10": 2.15, "CCSD(T) on a cluster": 2.33, "HSE06-D3(BJ)": 2.18, "rev-vdW-DF2": 2.04, "RPBE": 2.11, "ωB97M-V": 2.27}, {"member": "(110), at two bonded surface atoms (Ge–SiH₃ and Ge–H)", "note": "Its own record lists a doubt. One of its bonds parts where no saddle was located, so its value may be too low.", "r²SCAN+rVV10": 2.15, "CCSD(T) on a cluster": 2.34, "HSE06-D3(BJ)": 2.18, "rev-vdW-DF2": 2.03, "RPBE": 2.09, "ωB97M-V": 2.28}], "agreement": {"margin": 0.03, "all methods but CCSD(T) on a cluster and RPBE": {"on_each_member's_sign": {"agree": 2, "disagree": 0}, "on_each_pair's_order": {"agree": 0, "disagree": 0, "too_close_to_tell": 1}}, "all methods": {"on_each_member's_sign": {"agree": 2, "disagree": 0}, "on_each_pair's_order": {"agree": 0, "disagree": 0, "too_close_to_tell": 1}}, "HSE06-D3(BJ) against r²SCAN+rVV10": {"on_each_member's_sign": {"agree": 2, "disagree": 0}, "on_each_pair's_order": {"agree": 0, "disagree": 0, "too_close_to_tell": 1}, "mean_difference": 0.03, "mean_absolute_difference_as_percent_of_the_mean_size": 1.4, "mean_absolute_difference_in_changes_between_members_as_percent_of_their_mean_size": null}, "rev-vdW-DF2 against r²SCAN+rVV10": {"on_each_member's_sign": {"agree": 2, "disagree": 0}, "on_each_pair's_order": {"agree": 0, "disagree": 0, "too_close_to_tell": 1}, "mean_difference": -0.115, "mean_absolute_difference_as_percent_of_the_mean_size": 5.3, "mean_absolute_difference_in_changes_between_members_as_percent_of_their_mean_size": null}, "ωB97M-V against r²SCAN+rVV10": {"on_each_member's_sign": {"agree": 2, "disagree": 0}, "on_each_pair's_order": {"agree": 0, "disagree": 0, "too_close_to_tell": 1}, "mean_difference": 0.125, "mean_absolute_difference_as_percent_of_the_mean_size": 5.8, "mean_absolute_difference_in_changes_between_members_as_percent_of_their_mean_size": null}, "CCSD(T) on a cluster against r²SCAN+rVV10": {"on_each_member's_sign": {"agree": 2, "disagree": 0}, "on_each_pair's_order": {"agree": 0, "disagree": 0, "too_close_to_tell": 1}, "mean_difference": 0.185, "mean_absolute_difference_as_percent_of_the_mean_size": 8.6, "mean_absolute_difference_in_changes_between_members_as_percent_of_their_mean_size": null}, "RPBE against r²SCAN+rVV10": {"on_each_member's_sign": {"agree": 2, "disagree": 0}, "on_each_pair's_order": {"agree": 0, "disagree": 0, "too_close_to_tell": 1}, "mean_difference": -0.05, "mean_absolute_difference_as_percent_of_the_mean_size": 2.3, "mean_absolute_difference_in_changes_between_members_as_percent_of_their_mean_size": null}}}, {"quantity": "the reaction energy, in eV", "methods_and_checks": ["Plane-wave PAW DFT on slabs in the DFT code, with no zero-point terms. A learned potential proposed the structures, r²SCAN+rVV10 converged them, and any other method is a single point on those. This sort of step hasn't been checked against measurements. Where 17 of our saddles' energies from the gas were set against experiments, mostly for small molecules on silicon and metals, r²SCAN+rVV10 was off by 0.38 eV on average (70% of their mean size), and too low in 16. On the same structures the error was 0.30 eV (55%) in rev-vdW-DF2, 0.28 eV (51%) in RPBE. RPBE has no dispersion term, so can put a state that dispersion binds, as it does a large adsorbed molecule, far too high. The methods' agreement is therefore also counted without it. A value “on a cluster” is a hybrid's on the slab, corrected to the named method on a cluster that is cut from it, and so isn't independent of that hybrid's."], "members": [{"member": "(001)-2×1, at the two atoms of one dimer (Ge–SiH₃ and Ge–H)", "r²SCAN+rVV10": 2.01, "CCSD(T) on a cluster": 2.09, "HSE06-D3(BJ)": 2.02, "rev-vdW-DF2": 1.75, "RPBE": 1.73, "ωB97M-V": 2.1}, {"member": "(110), at two bonded surface atoms (Ge–SiH₃ and Ge–H)", "note": "Its own record lists a doubt.", "r²SCAN+rVV10": 1.96, "CCSD(T) on a cluster": 2.25, "HSE06-D3(BJ)": 1.98, "rev-vdW-DF2": 1.6, "RPBE": 1.54, "ωB97M-V": 2.23}], "agreement": {"margin": 0.03, "all methods but CCSD(T) on a cluster and RPBE": {"on_each_member's_sign": {"agree": 2, "disagree": 0}, "on_each_pair's_order": {"agree": 0, "disagree": 1}}, "all methods": {"on_each_member's_sign": {"agree": 2, "disagree": 0}, "on_each_pair's_order": {"agree": 0, "disagree": 1}}, "HSE06-D3(BJ) against r²SCAN+rVV10": {"on_each_member's_sign": {"agree": 2, "disagree": 0}, "on_each_pair's_order": {"agree": 1, "disagree": 0}, "mean_difference": 0.015, "mean_absolute_difference_as_percent_of_the_mean_size": 0.8, "mean_absolute_difference_in_changes_between_members_as_percent_of_their_mean_size": 20.0}, "rev-vdW-DF2 against r²SCAN+rVV10": {"on_each_member's_sign": {"agree": 2, "disagree": 0}, "on_each_pair's_order": {"agree": 1, "disagree": 0}, "mean_difference": -0.31, "mean_absolute_difference_as_percent_of_the_mean_size": 15.6, "mean_absolute_difference_in_changes_between_members_as_percent_of_their_mean_size": 200.0}, "ωB97M-V against r²SCAN+rVV10": {"on_each_member's_sign": {"agree": 2, "disagree": 0}, "on_each_pair's_order": {"agree": 0, "disagree": 1}, "mean_difference": 0.18, "mean_absolute_difference_as_percent_of_the_mean_size": 9.1, "mean_absolute_difference_in_changes_between_members_as_percent_of_their_mean_size": 360.0}, "CCSD(T) on a cluster against r²SCAN+rVV10": {"on_each_member's_sign": {"agree": 2, "disagree": 0}, "on_each_pair's_order": {"agree": 0, "disagree": 1}, "mean_difference": 0.185, "mean_absolute_difference_as_percent_of_the_mean_size": 9.3, "mean_absolute_difference_in_changes_between_members_as_percent_of_their_mean_size": 420.0}, "RPBE against r²SCAN+rVV10": {"on_each_member's_sign": {"agree": 2, "disagree": 0}, "on_each_pair's_order": {"agree": 1, "disagree": 0}, "mean_difference": -0.35, "mean_absolute_difference_as_percent_of_the_mean_size": 17.6, "mean_absolute_difference_in_changes_between_members_as_percent_of_their_mean_size": 280.0}}}]}